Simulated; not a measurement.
{"formula": "BiCu3Mn4O12", "space_group": "Im-3", "property": "magnetic ground state among collinear orders", "method": {"name": "r²SCAN+U (U = 1.7 eV on Mn)", "program": "dft", "known_error": "On oxides and halides with a U in our tests, it told rightly whether a magnet has a net moment or is an antiferromagnet in 158 of 184, missed measured ordered moments by 0.3 μB on average, and gave an order to 10 of 11 that really have none. Its competing phases and elements may have used any of our builds. Put on one zero, their energies agreed within 0.13 meV per atom in nine of ten, but about one magnetic run in fifty ended in another state."}, "notes": ["The moments are spins alone, and a site's is that within a sphere whose radius is about 0.4 of its atom's shortest bond.", "The values with spin–orbit coupling rest on a further run, with no atom moved and the spins started along c. All the others leave it out.", "The polarisation is averaged over about 0.1 eV.", "r²SCAN binds monovalent Cu in oxides too weakly against divalent Cu and the metal, by about 0.1 eV for each Cu atom in our test against measurement. So it makes Cu₂O unstable against CuO and Cu, though the real one is stable."], "caution": "Some of these results are doubtful; see the notes after them.", "structure": {"cell": {"a": 7.3}, "sites": [["Bi", "2a", 0, 0, 0], ["Cu", "6b", 0, 0.5, 0.5], ["Mn", "8c", 0.25, 0.25, 0.25], ["O", "24g", 0, 0.1801, 0.3022]], "relaxed_in": "r²SCAN+U (U = 1.7 eV on Mn)", "starting_structure": "a calculated one from the Materials Project"}, "values": {"magnetic_order": "ferrimagnetic", "kind_of_order_is_decided_in_this_method": true, "net_moment_μB_per_formula_unit": 10.0, "magnetisation_T": 0.6, "site_moments_μB": {"Cu": -0.65, "Mn": 2.91, "O": -0.11}, "spin_polarisation_at_fermi_level_percent": 100, "whole_band_gap_of_the_insulating_spin_eV": 2.01, "with_spin_orbit": {"sizes_of_spin_moments_μB": {"Cu": 0.65, "Mn": 2.91}, "net_spin_moment_μB_per_formula_unit": 10.0}, "without_it_on_the_same_k_points": {"sizes_of_spin_moments_μB": {"Cu": 0.65, "Mn": 2.91}, "net_spin_moment_μB_per_formula_unit": 10.0}, "list_of_orders": [{"order": "the ground state's order (spins opposed in all of the Cu–Mn pairs at 3.17 Å and none of the Mn–Mn pairs at 3.66 Å)", "energy_meV_per_magnetic_atom": -32}, {"order": "spins opposed in 2/3 of the Cu–Mn pairs at 3.17 Å and none of the Mn–Mn pairs at 3.66 Å", "energy_meV_per_magnetic_atom": -19.7}, {"order": "spins opposed in 1/3 of the Cu–Mn pairs at 3.17 Å and none of the Mn–Mn pairs at 3.66 Å", "energy_meV_per_magnetic_atom": -9.7}, {"order": "parallel spins", "energy_meV_per_magnetic_atom": 0}, {"order": "spins opposed in half of the Cu–Mn pairs at 3.17 Å and all of the Mn–Mn pairs at 3.66 Å", "energy_meV_per_magnetic_atom": 71}]}, "ground_state": {"method": "r²SCAN+U", "program": "dft", "energy_above_hull_meV_per_atom": 23}, "notes_on_the_results": {"notes": ["By their coarse meshes of k-points, the list's energies can be several meV off.", "The crystal's relaxation began in space group C2/m with 20 atoms in the primitive cell, and ended within 0.03 Å of the higher symmetry of space group Im-3.", "Spins are opposed in all of the Cu–Mn pairs at 3.16 Å and in none of the Cu–Cu pairs at 3.65 Å. The pairs that O bridges at over 140° are Mn–O–Mn at 3.65 Å (142°), all parallel.", "This is the lowest state found from 20 collinear starts. The list's distances and energies, per Cu or Mn atom, are from rougher runs with fewer k-points, on the structure relaxed from parallel spins. With the two compared states relaxed and with the full k-points, this state lies 38 meV per Cu or Mn atom below parallel spins. The list leaves out further states, from +2.5 up.", "The electrons with a U may settle in several states, and this is the lowest that a search found in this cell.", "It is a half-metal, with its gap in the minority spin.", "The crystal comes out as a metal with its U, which suits insulators: a U favours moments, and an order of charges or orbitals that would open a gap can be missed."]}}